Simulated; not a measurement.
{"formula": "CuInS2", "space_group": "I-42d", "property": "an insulator's quasiparticle gap, with spin–orbit coupling", "method": {"name": "G₀W₀ with spin–orbit coupling, starting from the crystal as relaxed in r²SCAN", "program": "dft", "run_in": "G₀W₀ with spin–orbit coupling", "as_run": ["G₀W₀ from r²SCAN, by the DFT code, on the structure that r²SCAN relaxed in the DFT code, with the screening's full dependence on frequency and without phonons. Each band edge is then moved as spin–orbit coupling moves it in r²SCAN."], "by_quantity": ["band gap, least direct gap: G₀W₀ from r²SCAN, plus r²SCAN's shift by spin–orbit coupling"], "in_general": "One step of many-body perturbation theory corrects the band edges, usually r²SCAN's. With elements beyond Ni, each then moves as spin–orbit coupling moves it in r²SCAN. Excitons and phonons are left out. On 23 heavy-atom crystals it missed measured gaps by 0.2 eV on average and 0.9 at worst, mostly too wide. Beyond those, CsF's was 0.8 too narrow. Those tests extrapolated the basis, where this calculation takes the DFT code's correction for it, and their errors needn't hold where compact d or f levels form a band edge. The DFT code calculates the quasiparticle levels, and r²SCAN's with and without the coupling. Our own scripts extrapolate the first in k-points, apply the DFT code's correction for the incomplete basis, interpolate them onto the crystal's denser bands, and add the coupling's effect.", "caveats": ["No parameter was fitted to measurement, but r²SCAN is G₀W₀'s usual start here because it came nearest to measured gaps in tests, which may have included this crystal."]}, "notes": ["G₀W₀ from r²SCAN, by the DFT code, on the structure that r²SCAN relaxed in the DFT code, with the screening's full dependence on frequency and without phonons. Each band edge is then moved as spin–orbit coupling moves it in r²SCAN."], "caution": "Some of these results are doubtful; see the notes after them.", "values": {"band_gap_by_G₀W₀_plus_r²SCAN's_shift_by_spin–orbit_coupling_in_eV": 0.97, "least_direct_gap_by_G₀W₀_plus_r²SCAN's_shift_by_spin–orbit_coupling_in_eV": 0.97, "excess_of_the_least_direct_gap_over_the_band_gap_by_G₀W₀_plus_r²SCAN's_shift_by_spin–orbit_coupling_in_eV": 0}, "structure": {"cell": {"a": 5.521, "c": 11.132}, "sites": [["Cu", "4a", 0, 0, 0], ["In", "4b", 0, 0, 0.5], ["S", "8d", 0.2217, 0.25, 0.125]], "relaxed_in": "r²SCAN", "starting_structure": "a measured one from the Crystallography Open Database"}, "notes_on_the_results": {"notes": ["Band gap in G₀W₀, with spin–orbit coupling: 0.97 eV, direct, at Γ. Without the coupling the band gap is 1.00 eV. The steps and the error that follow are of that gap.", "In r²SCAN, G₀W₀'s two edge states lie 0.38 eV apart. With bare exact exchange in place of r²SCAN's exchange and correlation they would lie 9.1 eV apart, so screening takes back 8.1 eV. The quasiparticles' weights Z are 0.65 at the top and 0.72 at the bottom.", "Convergence: 75 k-points, with the screening and the empty bands cut off at 100 eV, give an unconverged 0.51 eV between the final edge states. Extrapolating the mesh, from 32 and 75 points, changes that by +0.07 eV. The DFT code's own correction for the incomplete basis, taken from two further runs on that finer mesh, one without it and one with it and with the program's own choice of bands and screening cutoff, changes those states' separation by +0.42 eV. The numerical error is about ±0.26 eV, mostly from the basis. That error's share from the basis isn't measured for this crystal, but is taken as 40% of the correction, and at least 0.25 eV.", "The compact d levels of Cu converge very slowly with the basis in GW, so where they form a band edge, the gap rests on the DFT code's correction for that basis, and may be off by a few tenths of an eV."], "on_the_method": {"caveats": ["The compact d levels of Cu converge very slowly with the basis in GW, so where they form a band edge, the gap rests on the DFT code's correction for that basis, and may be off by a few tenths of an eV.", "The numerical error is about ±0.26 eV, mostly from the basis. That error's share from the basis isn't measured for this crystal, but is taken as 40% of the correction, and at least 0.25 eV."], "uncertainty_of_the_calculation": {"band gap": "0.26 eV"}}}, "run_times": {"this_calculation": ["G₀W₀@r²SCAN quasiparticle energies with their ground state (8 atoms, 32 k-points, 429 bands, 100 eV screening cutoff): 3.6 min on 4 vCPUs (Intel Xeon).", "G₀W₀@r²SCAN quasiparticle energies with their ground state (8 atoms, 75 k-points, 429 bands, 100 eV screening cutoff): 2.5 min on 16 vCPUs (AMD EPYC).", "G₀W₀@r²SCAN quasiparticle energies without the basis correction, with their ground state (8 atoms, 75 k-points, 429 bands, 100 eV screening cutoff): 78 s on 4 vCPUs (Intel Xeon).", "G₀W₀@r²SCAN quasiparticle energies with the basis correction, with their ground state (8 atoms, 75 k-points, 267 bands, 100 eV screening cutoff): 74 s on 4 vCPUs (Intel Xeon).", "r²SCAN single point with band energies (8 atoms, 147 k-points, bands at 11 k-points): 11 s on 4 vCPUs (Intel Xeon).", "r²SCAN+SOC single point with band energies (8 atoms, 5×5×5 k-mesh, with a search for the band edges over many further k-points): 25 s on 16 vCPUs (AMD EPYC).", "Together these used 72 vCPU-minutes."]}}